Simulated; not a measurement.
{"formula": "MgTaN2", "space_group": "P4/mmm", "property": "relaxed structure and formation energy", "method": {"name": "r²SCAN", "program": "dft", "known_error": "On compounds other than oxides and halides in our tests, it missed measured formation enthalpies by 0.06 eV per atom and volumes by 1.6% on average. Its competing phases and elements may have used any of our builds. Put on one zero, their energies agreed within 0.13 meV per atom in nine of ten, but about one magnetic run in fifty ended in another state."}, "notes": ["A learned potential took the relaxation's first steps, and DFT finished it. No distortion of lower symmetry was looked for, except any that an order of spins or orbitals brings, so the crystal may be unstable against one.", "The values with spin–orbit coupling rest on a further run, with no atom moved. All the others leave it out.", "The hull is built from a list of measured and predicted phases of these elements, in the same method. Most of those were relaxed by a learned potential and then loosely by DFT, which in a few left the potential's cell as it was.", "In our tests the cohesive energies of 22 transition metals missed by 0.4 eV per atom on average, and a compound carries its elements' errors in proportion.", "The states at the Fermi level are averaged over about 0.1 eV.", "A label such as N1 counts that element's sites, in the structure's order.", "The formation energy is relative to hcp Mg, bcc Ta and N₂ molecules.", "The relaxed crystal is itself among the listed phases, one from the Materials Project."], "structure": {"cell": {"a": 3.085, "c": 4.26}, "sites": [["Mg", "1a", 0, 0, 0], ["Ta", "1d", 0.5, 0.5, 0.5], ["N", "1b", 0, 0, 0.5], ["N", "1c", 0.5, 0.5, 0]], "relaxed_in": "r²SCAN", "before_relaxation": {"source": "a calculated one from the Alexandria database", "space_group": "P4/mmm", "cell": {"a": 3.103, "c": 4.299}, "sites": [["Mg", "1a", 0, 0, 0], ["Ta", "1d", 0.5, 0.5, 0.5], ["N", "1b", 0, 0, 0.5], ["N", "1c", 0.5, 0.5, 0]]}}, "values": {"formation_energy_eV_per_atom": -1.269, "energy_above_hull_meV_per_atom": 95, "cohesive_energy_eV_per_atom": 6.08, "band_gap_eV": 0.0, "states_at_fermi_level_per_eV_per_atom": 0.17, "unenhanced_sommerfeld_coefficient_mJ_per_K2_per_mol_of_atoms": 0.4, "density_g_per_cm3": 9.55, "volume_Å3_per_atom": 10.14, "magnetic_order": "none", "formation_energy_with_spin_orbit_eV_per_atom": -1.264, "band_gap_with_spin_orbit_eV": 0.0, "states_at_fermi_level_with_spin_orbit_per_eV_per_atom": 0.17, "dimensions_of_bonding": 3, "is_polar": false, "nearest_neighbours_Å": {"Mg–N": 2.13, "Ta–N": 2.13}, "neighbours": {"Mg": "6 N (2 at 2.13 and 4 at 2.18 Å) [MgN₆ octahedron]", "Ta": "6 N (2 at 2.13 and 4 at 2.18 Å), 8 Mg at 3.05 Å and 4 Ta at 3.08 Å [TaN₆ octahedron]", "N1": "2 Mg at 2.13 Å and 4 Ta at 2.18 Å", "N2": "2 Ta at 2.13 Å and 4 Mg at 2.18 Å"}, "shortest_distances_of_other_pairs_Å": {"Mg–Mg": 3.08}, "lowest_mixture_of_other_formulas": [{"formula": "Mg2TaN3", "space_group": "C2/m", "share_of_atoms": 0.5, "formation_energy_eV_per_atom": -1.323, "structure_is_by_analogy": true}, {"formula": "MgTa2N3", "space_group": "P6_3/mcm", "share_of_atoms": 0.5, "formation_energy_eV_per_atom": -1.404, "structure_is_from": "the Materials Project"}], "energy_above_that_mixture_meV_per_atom": 95}, "notes_on_the_results": {"notes": ["Through its 6 N, Mg shares edges with 4 Mg and 8 Ta, and corners with 6 Mg (Mg–N–Mg 180°). Through its 6 N, Ta shares edges with 8 Mg and 4 Ta, and corners with 6 Ta (Ta–N–Ta 180°).", "Another structure of this formula, one from the Materials Project in space group I4_1/amd, lies 23 meV per atom below the crystal. That structure has a formation energy of −1.292 eV per atom and 10.2 Å³ per atom, and is listed with 8 atoms in its primitive cell. On its own mesh of k-points, that structure's gap is zero in r²SCAN.", "No lower state came from starting with parallel spins."]}, "run_times": {"relaxation_and_ground_state": ["The learned potential PET-MAD, first guess at the structure, which DFT may not use (4 atoms): 14 s on 4 vCPUs (Intel Xeon).", "r²SCAN single point, 4 runs (4 atoms): from 5 s (216 k-points, spin-polarised) to 9 s (768 k-points, spin-polarised, light settings) on 4 vCPUs (AMD EPYC), summing to 26 s.", "r²SCAN relaxation (4 atoms, 864 k-points, 5 steps): 9 s on 4 vCPUs (AMD EPYC).", "r²SCAN relaxation (4 atoms, 4,950 k-points, 6 steps): 12 s on 16 vCPUs (AMD EPYC).", "r²SCAN single point with band energies (4 atoms, 1,134 k-points, bands at 442 k-points): 8 s on 4 vCPUs (AMD EPYC).", "r²SCAN single point with density of states (4 atoms, 4,000 k-points): 15 s on 4 vCPUs (AMD EPYC).", "r²SCAN+SOC single point with density of states (4 atoms, 4,000 k-points): 13 s on 16 vCPUs (AMD EPYC).", "Together these used 11 vCPU-minutes."]}}